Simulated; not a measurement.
{"formula": "Mg4Te3S", "space_group": "Pmm2", "property": "phonon spectrum", "method": {"name": "harmonic phonons by finite displacements in r²SCAN+rVV10", "program": "The DFT code for the forces and phonopy 4.13 for the dynamical matrices, with our own scripts for the force constants, their interpolation and the sums", "known_error": "In our tests of r²SCAN on insulators without moments, the highest optical frequency at Γ, without any longitudinal shift, was typically 1.3% from the measured one (91 crystals) and the entropy at 298 K 1.2% (62), with nine in ten within about 6 and 4%, but one soft polar mode was 30% too low. Those tests had phonopy's usual interpolation, and not this one, which hasn't been tested against measurement. It's least sure for the softest sound waves, which it can make too stiff or too soft, and so for the displacements, above all in layers, chains or molecules."}, "notes": ["The force constants are from frozen waves at 8 distinct wavevectors, on a superlattice that is at least 8 Å across.", "The LO–TO splitting is from Born charges and ε∞ found by perturbation theory with r²SCAN.", "The optical frequencies at Γ are without the shift of the longitudinal modes.", "On a superlattice under 10 Å across the displacements may be off by 5% or more, since it has few of the long waves on which they rest.", "The sums over the modes are given whether or not the crystal survives to each temperature, and leave out anharmonicity and thermal expansion.", "An instability between the calculated wavevectors could be missed, as could a weak one to a uniform strain.", "The Debye temperature is that of a Debye spectrum with the same mean frequency, and can lie far from the usual one, which rests on the sound waves.", "Wavevectors q are in the reciprocal axes of the conventional cell.", "The values leave out spin–orbit coupling.", "The remaining notes are on the crystal's structure and ground state.", "The gap in r²SCAN+rVV10 is typically 20 to 30% too narrow, by our tests."], "caution": "The crystal's structure or ground state is in some doubt; see the notes after the results.", "structure": {"cell": {"a": 4.413, "b": 8.891, "c": 6.171}, "sites": [["Mg", "1a", 0, 0, 0], ["Mg", "1b", 0, 0.5, 0.0623], ["Mg", "2h", 0.5, 0.2737, 0.4969], ["Te", "1c", 0.5, 0, 0.2703], ["Te", "2g", 0, 0.2645, 0.7666], ["S", "1d", 0.5, 0.5, 0.2635]], "relaxed_in": "r²SCAN+rVV10", "starting_structure": "a calculated one from the Materials Project"}, "values": {"has_imaginary_modes": false, "highest_frequency_cm-1": 356, "optical_frequencies_at_gamma_cm-1": [48, 49, 63, 79, 84, 93, 114, 155, 175, 236, 240, 242, 244, 249, 249, 272, 273, 284, 284, 314, 325], "highest_longitudinal_frequency_at_gamma_cm-1": 356, "frequencies_at_zone_boundary_cm-1": {"q = (0, 1/2, 0)": [28, 31, 42, 47, 54, 70, 75, 87, 93, 106, 152, 174, 236, 240, 245, 248, 249, 250, 272, 277, 284, 296, 313, 356], "q = (0, 0, 1/2)": [38, 41, 44, 47, 47, 48, 62, 87, 87, 109, 164, 171, 230, 241, 247, 249, 251, 254, 281, 281, 284, 301, 315, 340], "q = (1/2, 0, 1/2)": [40, 42, 48, 49, 78, 82, 84, 93, 121, 161, 163, 210, 229, 240, 244, 246, 259, 263, 265, 273, 282, 287, 307, 311], "q = (0, 1/2, 1/2)": [41, 45, 46, 48, 51, 54, 67, 87, 106, 106, 158, 159, 237, 240, 241, 249, 249, 266, 270, 277, 284, 298, 319, 338], "q = (1/2, 0, 0)": [48, 51, 60, 60, 63, 76, 82, 88, 118, 144, 168, 202, 227, 236, 236, 246, 255, 258, 273, 282, 298, 304, 309, 315], "q = (1/2, 1/2, 1/2)": [54, 54, 59, 66, 75, 77, 84, 97, 117, 151, 160, 209, 234, 235, 244, 246, 261, 263, 266, 268, 277, 284, 306, 317], "q = (1/2, 1/2, 0)": [60, 60, 64, 64, 65, 80, 80, 94, 115, 147, 158, 200, 232, 234, 236, 245, 253, 262, 270, 278, 287, 310, 312, 316]}, "dispersion_cm-1": {"(ζ, 0, 0)": {"ζ = 0": [0, 0, 0, 48, 49, 63, 79, 84, 93, 114, 155, 175, 236, 241, 242, 244, 249, 261, 272, 273, 284, 314, 325, 331], "ζ = 1/8*": [16, 24, 38, 54, 57, 63, 76, 81, 103, 120, 157, 174, 234, 238, 240, 246, 254, 262, 271, 277, 281, 313, 323, 328], "ζ = 1/4*": [31, 45, 58, 62, 63, 70, 74, 77, 111, 138, 162, 179, 231, 236, 237, 249, 257, 258, 272, 276, 287, 310, 318, 323], "ζ = 3/8*": [42, 54, 57, 62, 65, 76, 76, 87, 116, 144, 166, 195, 228, 236, 236, 248, 256, 257, 270, 279, 298, 305, 312, 317], "ζ = 1/2": [48, 51, 60, 60, 63, 76, 82, 88, 118, 144, 168, 202, 227, 236, 236, 246, 255, 258, 273, 282, 298, 304, 309, 315]}, "(0, ζ, 0)": {"ζ = 0": [0, 0, 0, 48, 49, 63, 79, 84, 93, 114, 156, 175, 237, 240, 242, 249, 249, 255, 272, 284, 284, 291, 314, 356], "ζ = 1/8*": [8, 12, 21, 45, 51, 64, 76, 86, 93, 113, 156, 175, 236, 240, 242, 249, 249, 254, 272, 283, 284, 292, 314, 356], "ζ = 1/4*": [15, 24, 40, 41, 53, 62, 78, 87, 93, 110, 155, 174, 236, 240, 243, 248, 249, 253, 271, 281, 284, 294, 313, 356], "ζ = 3/8*": [22, 34, 35, 54, 54, 58, 82, 85, 93, 107, 153, 174, 236, 240, 244, 248, 249, 251, 272, 278, 284, 295, 313, 356], "ζ = 1/2": [28, 31, 42, 47, 54, 70, 75, 87, 93, 106, 152, 174, 236, 240, 245, 248, 249, 250, 272, 277, 284, 296, 313, 356]}, "(0, 0, ζ)": {"ζ = 0": [0, 0, 0, 48, 49, 63, 79, 84, 93, 114, 155, 175, 236, 240, 244, 249, 249, 257, 273, 275, 284, 301, 325, 340], "ζ = 1/8*": [14, 15, 25, 48, 49, 62, 75, 79, 92, 116, 159, 173, 235, 240, 245, 248, 250, 256, 275, 276, 284, 301, 324, 340], "ζ = 1/4*": [28, 28, 46, 47, 48, 56, 67, 72, 91, 118, 165, 169, 232, 241, 247, 248, 250, 255, 277, 278, 284, 301, 320, 340], "ζ = 3/8*": [38, 40, 44, 46, 47, 50, 66, 76, 89, 114, 165, 169, 231, 241, 248, 249, 251, 254, 280, 280, 284, 301, 317, 340], "ζ = 1/2": [38, 41, 44, 47, 47, 48, 62, 87, 87, 109, 164, 171, 230, 241, 247, 249, 251, 254, 281, 281, 284, 301, 315, 340]}}, "density_of_states": {"bin_width_cm-1": 20, "percent_of_modes": [0, 3, 13, 11, 7, 5, 1, 4, 4, 1, 1, 8, 15, 11, 5, 7, 3, 0]}, "mean_frequency_cm-1": 180, "mean_frequency_by_element_cm-1": {"Mg": 234, "Te": 95, "S": 218}, "debye_temperature_of_the_mean_frequency_K": 345, "widest_gap_cm-1": 17, "branch_groups": [{"branches": 12, "range_cm-1": [0, 210], "kinetic_energy_percent": {"Te": 67, "Mg": 20, "S": 13}}, {"branches": 12, "range_cm-1": [227, 356], "kinetic_energy_percent": {"Mg": 80, "S": 12}}], "zero_point_energy_meV_per_atom": 33.5, "vibrational_free_energy_meV_per_atom": {"50 K": 32, "100 K": 28, "200 K": 7, "298 K": -24, "600 K": -162, "1000 K": -403}, "vibrational_entropy_J_per_K_mol_atoms": {"50 K": 5.5, "100 K": 13.2, "200 K": 25.9, "298 K": 34.7, "600 K": 51.4, "1000 K": 64.0}, "isochoric_heat_capacity_J_per_K_mol_atoms": {"50 K": 8.0, "100 K": 14.7, "200 K": 21.1, "298 K": 23.1, "600 K": 24.5, "1000 K": 24.8}, "isochoric_specific_heat_at_298_K_J_per_g_K": 0.36, "mean_on_site_force_constant_N_per_m": {"Mg": 87, "Te": 99, "S": 104}, "rms_displacement_along_one_axis_at_298_K_Å": {"Mg": 0.136, "Te": 0.127, "S": 0.118}, "rms_displacement_along_one_axis_at_0_K_Å": {"Mg": 0.063, "Te": 0.044, "S": 0.056}, "rms_displacement_by_axis_at_298_K_Å": {"Mg": {"a": 0.135, "b": 0.131, "c": 0.141}, "Te": {"a": 0.128, "b": 0.122, "c": 0.132}, "S": {"a": 0.115, "b": 0.117, "c": 0.122}}}, "ground_state": {"method": "r²SCAN+rVV10", "program": "dft", "energy_above_hull_meV_per_atom": 44, "magnetic_order": "none"}, "notes_on_the_results": {"notes": ["For the interpolation, each force constant, apart from the dipoles' part, which is summed by Ewald's method, is shared among its pair's periodic images, with weights that fall as the seventh power of their distance, and the shares are then adjusted to meet Born and Huang's conditions of rotational invariance and zero stress. That leaves the modes at the superlattice's own wavevectors as they were calculated.", "The zone's boundary is listed only where a wave doubles the cell. The softest mode there has 85% of its kinetic energy on Te and 15% on Mg, and moves the atoms mostly along a.", "The dispersion's lines are in the reciprocal axes of the conventional cell, and run from Γ up to the wave that doubles the primitive cell. A point with * is interpolated, which is least sure for the lowest branches, and can make a real mode imaginary, or an imaginary one real. At ζ = 0 the longitudinal modes have their shift for that direction. On a superlattice under 10 Å across, a low mode with * can be off by half or more, as one was in our test of HfVGe.", "The remaining notes are on the crystal's structure and ground state.", "Another structure of this formula, one from Alexandria in space group Pmn2_1, lies 15 meV per atom below the crystal."]}, "run_times": {"this_property": ["r²SCAN+rVV10 single point, 17 runs (8 atoms, 96 k-points): 18 to 34 s each on 4 vCPUs (AMD EPYC), summing to 6.6 min.", "r²SCAN+rVV10 single point, 50 runs (16 atoms, 48 k-points): 10 to 22 s each on 16 vCPUs (AMD EPYC), summing to 13 min.", "r²SCAN DFPT permittivity and Born charges with their ground state (8 atoms, 72 k-points, further k-points of its own for the field's response): 2.3 min on 4 vCPUs (Intel Xeon Platinum 8488C).", "phonopy, phonon spectrum and thermal properties from given force constants (8 atoms): 2 s on 4 vCPUs (Intel Xeon).", "phonopy, phonon spectrum and thermal properties from given force constants (8 atoms): 4 s on 1 vCPU (Intel Xeon).", "phonopy, phonon density of states from given force constants (8 atoms): 1 s on 1 vCPU (Intel Xeon).", "phonopy, phonon dispersion from given force constants (8 atoms): 1 s on 1 vCPU (Intel Xeon).", "Together these used 4.1 vCPU-hours."]}}